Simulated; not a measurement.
{"material": "amorphous Tb₀.₈Si₀.₂O₁.₆ on GaN", "family": "amorphous insulators on GaN and silicon carbide", "design": {"channel": "GaN", "host": "Tb", "guest": "Si", "share": 0.2, "nitrogen": 0}, "what": "one cell of amorphous Tb₀.₈Si₀.₂O₁.₆", "formula": "Tb32O64Si8", "method": "Quenched from the melt with the learned potential PET-MAD, which also gave the vibrations, and relaxed with its cell in r²SCAN (our DFT code). The gap with vibrations is from one snapshot, so its difference from the gap at rest is noisy. A gap is at Γ. It passes over one filled level for every 20 anions, and up to as many empty ones that are spread over fewer than ten atoms. The optical permittivity is from r²SCAN in VASP.", "check_against_measurements": {"summary": "Barriers for holes were compared with 18 photoemission values from three groups, mostly of simple oxides on GaN. A change of insulator within one group's values was 0.63 eV off, against 1.03 eV for predicting no change, but among the metal oxides alone it was hardly better than predicting no change. Barriers for electrons failed the same check (1.6 eV off, no better than no change), and oxynitrides, the interface's own dipole and the other properties are unchecked.", "properties": {"barrier for holes": {"bar": "missed, with an error in a change of 0.63 eV, where 0.5 was allowed and predicting no change gives 1.03", "least_change_taken_as_resolved": "0.65 eV"}}, "failed": {"barrier for electrons": "an error in a change of 1.63 eV, against a bar of 0.50 and 1.60 for predicting no change"}}, "known_limit": "Against 12 measured cases on GaN and SiC, ten of this method's conduction edges were within about 0.8 eV, as often high as low. MgO's was about 3 eV too low, and that of an oxide of Al and Ti 1.5 eV too high. So a change in the barrier for electrons between insulators was no better than predicting none. Where our DFT code holds a lanthanide's 4f shell in the core, it uses pslibrary's PAW files with an added f projector. That projector was set by agreement with VASP, so a repeat in VASP isn't wholly independent.", "caveats": ["The learned potential treated Tb as Y. DFT has Tb with its 4f shell in the core, so the edges leave out any 4f levels.", "By our own rule, a cell is partly crystallised if its cations' strongest Bragg peak is over half a perfect crystal's. Glassy ones have 0.15 to 0.4 of it, and some lie between.", "The hybrid's gaps of these glasses can miss those of real films by about 2 eV either way. Silica's is 9.9 eV against a measured 8.9 (Afanas'ev and Stesmans, 2000), and MgO's barriers on GaN are 2.3 eV for holes and 0.1 for electrons, against a measured 1.2 and 2.8 (Supardan and colleagues, 2019)."], "quench_ps": 13.8, "partly_crystallised": false, "density_g_cm3": 6.903, "optical_permittivity_zz": 3.52, "gap_ev": {"r2scan": 4.241, "hse06": 5.228, "dielectric_dependent_pbe0": 6.27, "dielectric_dependent_pbe0_with_vibrations": 6.064}, "cations": {"Si": {"anions_around": 4.0, "median_bond_angstrom": 1.631}, "Tb": {"anions_around": 6.312, "median_bond_angstrom": 2.317}}, "largest_force_left_ev_angstrom": 0.019, "structure_from_learned_potential": {"lattice_angstrom": [[11.523, 0.0, 0.0], [0.0, 11.523, 0.0], [0.0, 0.0, 11.523]], "sites_fractional": [["Si", 0.1603, 0.5983, 0.3123], ["Tb", 0.7707, 0.4741, 0.7015], ["O", 0.0714, 0.1975, 0.6165], ["Tb", 0.7557, 0.3636, 0.1586], ["O", 0.4978, 0.2646, 0.834], ["O", 0.9224, 0.0527, 0.9299], ["O", 0.8573, 0.1153, 0.6135], ["Tb", 0.1491, 0.9, 0.8503], ["O", 0.1602, 0.9541, 0.0352], ["Tb", 0.9711, 0.9351, 0.0773], ["Si", 0.6829, 0.6078, 0.0141], ["O", 0.2527, 0.5216, 0.385], ["Tb", 0.6762, 0.7106, 0.5307], ["Tb", 0.6274, 0.9948, 0.4824], ["Si", 0.5469, 0.6717, 0.7915], ["Tb", 0.5373, 0.0937, 0.222], ["O", 0.7586, 0.5088, 0.5273], ["O", 0.5558, 0.1031, 0.6709], ["O", 0.3282, 0.2384, 0.025], ["O", 0.1757, 0.2855, 0.2123], ["O", 0.5459, 0.8528, 0.5687], ["Tb", 0.0685, 0.4355, 0.7479], ["Tb", 0.1251, 0.7237, 0.5965], ["O", 0.7404, 0.6667, 0.3569], ["Tb", 0.7431, 0.1031, 0.0099], ["O", 0.7893, 0.9741, 0.1407], ["O", 0.275, 0.9575, 0.3138], ["Tb", 0.3674, 0.5586, 0.5483], ["Tb", 0.6385, 0.9557, 0.7738], ["O", 0.0523, 0.0378, 0.2314], ["O", 0.777, 0.8575, 0.7004], ["O", 0.1464, 0.546, 0.1783], ["O", 0.0405, 0.85, 0.4774], ["O", 0.4615, 0.7147, 0.2151], ["Tb", 0.4371, 0.8873, 0.9779], ["O", 0.3038, 0.7514, 0.5215], ["Tb", 0.48, 0.3583, 0.0197], ["Tb", 0.3101, 0.18, 0.8379], ["O", 0.2031, 0.1326, 0.4515], ["O", 0.4077, 0.0241, 0.4889], ["O", 0.575, 0.651, 0.9294], ["O", 0.6086, 0.2257, 0.104], ["Tb", 0.181, 0.3768, 0.0233], ["Tb", 0.2363, 0.0923, 0.13], ["O", 0.4114, 0.0141, 0.1152], ["O", 0.3022, 0.1948, 0.6438], ["O", 0.2261, 0.7219, 0.2812], ["Tb", 0.33, 0.625, 0.125], ["O", 0.5125, 0.6433, 0.4463], ["O", 0.6827, 0.4193, 0.3204], ["O", 0.1971, 0.5461, 0.6619], ["O", 0.6461, 0.4722, 0.04], ["O", 0.5775, 0.9278, 0.3139], ["Tb", 0.8809, 0.7344, 0.8068], ["O", 0.3495, 0.983, 0.8373], ["Tb", 0.3673, 0.8865, 0.657], ["Tb", 0.7537, 0.8281, 0.2521], ["O", 0.9299, 0.5749, 0.7185], ["O", 0.7771, 0.8851, 0.453], ["O", 0.0913, 0.5302, 0.924], ["Tb", 0.5799, 0.5745, 0.2783], ["O", 0.7053, 0.1549, 0.8263], ["O", 0.6833, 0.6818, 0.1321], ["Tb", 0.2737, 0.6057, 0.8434], ["O", 0.6376, 0.3118, 0.6546], ["O", 0.6138, 0.1755, 0.4166], ["O", 0.1973, 0.3355, 0.838], ["O", 0.5075, 0.8078, 0.7912], ["O", 0.0141, 0.8308, 0.7126], ["Si", 0.3123, 0.0645, 0.3935], ["Tb", 0.0958, 0.8644, 0.3092], ["Tb", 0.9981, 0.2189, 0.2292], ["Tb", 0.4129, 0.8062, 0.3675], ["O", 0.4426, 0.5928, 0.738], ["O", 0.3124, 0.7376, 0.9782], ["O", 0.2405, 0.77, 0.7464], ["O", 0.0705, 0.211, 0.0208], ["O", 0.8872, 0.5032, 0.1717], ["O", 0.1288, 0.0936, 0.8343], ["O", 0.9939, 0.7882, 0.9504], ["O", 0.3397, 0.4892, 0.9854], ["O", 0.8072, 0.6151, 0.9476], ["Tb", 0.7443, 0.3139, 0.4665], ["Si", 0.9394, 0.2152, 0.6654], ["Si", 0.19, 0.1235, 0.5952], ["Tb", 0.9141, 0.9321, 0.5845], ["O", 0.9526, 0.7835, 0.1992], ["O", 0.0459, 0.615, 0.3903], ["O", 0.3789, 0.1666, 0.3178], ["O", 0.8976, 0.3433, 0.6273], ["O", 0.4147, 0.386, 0.4796], ["O", 0.4349, 0.4535, 0.1971], ["Tb", 0.9821, 0.6265, 0.0649], ["Si", 0.0209, 0.1509, 0.903], ["O", 0.8561, 0.2213, 0.1094], ["O", 0.8932, 0.3236, 0.3522], ["Si", 0.6034, 0.2146, 0.7538], ["Tb", 0.8745, 0.5312, 0.3587], ["Tb", 0.4648, 0.2227, 0.5383], ["Tb", 0.3208, 0.3602, 0.3109], ["O", 0.1949, 0.9896, 0.6321], ["O", 0.6164, 0.9604, 0.9532], ["O", 0.958, 0.2411, 0.8074], ["O", 0.666, 0.6402, 0.7209]]}, "structure_after_r2scan": {"lattice_angstrom": [[11.41, -0.264, 0.207], [-0.264, 11.301, -0.172], [0.207, -0.172, 11.829]], "sites_fractional": [["Si", 0.1858, 0.5912, 0.3182], ["Tb", 0.7784, 0.4921, 0.6962], ["O", 0.0406, 0.1515, 0.6164], ["Tb", 0.7547, 0.357, 0.1431], ["O", 0.4918, 0.2774, 0.8296], ["O", 0.911, 0.0518, 0.9342], ["O", 0.8219, 0.137, 0.5957], ["Tb", 0.1346, 0.9153, 0.8481], ["O", 0.1578, 0.9582, 0.0301], ["Tb", 0.9593, 0.9356, 0.0876], ["Si", 0.6937, 0.5849, 0.9777], ["O", 0.2466, 0.5169, 0.4134], ["Tb", 0.6908, 0.7276, 0.5282], ["Tb", 0.6498, 0.0096, 0.486], ["Si", 0.5468, 0.6714, 0.7872], ["Tb", 0.5433, 0.101, 0.2386], ["O", 0.7656, 0.5159, 0.5187], ["O", 0.5478, 0.1201, 0.6626], ["O", 0.3112, 0.2299, 0.015], ["O", 0.1753, 0.2657, 0.2058], ["O", 0.555, 0.8735, 0.5787], ["Tb", 0.06, 0.4464, 0.7662], ["Tb", 0.1127, 0.7189, 0.6161], ["O", 0.7353, 0.6604, 0.3465], ["Tb", 0.729, 0.0877, 0.0084], ["O", 0.766, 0.9499, 0.1289], ["O", 0.2754, 0.9505, 0.3105], ["Tb", 0.3625, 0.5604, 0.5653], ["Tb", 0.6296, 0.9643, 0.7578], ["O", 0.0485, 0.0268, 0.2376], ["O", 0.7785, 0.8775, 0.6874], ["O", 0.2037, 0.511, 0.2014], ["O", 0.0455, 0.8401, 0.4832], ["O", 0.5158, 0.6986, 0.2379], ["Tb", 0.4257, 0.9043, 0.9685], ["O", 0.3031, 0.7487, 0.5354], ["Tb", 0.4771, 0.3437, 0.0178], ["Tb", 0.3006, 0.1947, 0.8278], ["O", 0.1861, 0.1101, 0.4561], ["O", 0.3969, 0.02, 0.4902], ["O", 0.584, 0.6434, 0.9168], ["O", 0.6007, 0.2184, 0.0991], ["Tb", 0.1747, 0.3804, 0.0335], ["Tb", 0.241, 0.0838, 0.1393], ["O", 0.4208, 0.0169, 0.124], ["O", 0.2811, 0.2175, 0.6305], ["O", 0.2621, 0.7137, 0.2865], ["Tb", 0.3718, 0.6197, 0.1319], ["O", 0.5146, 0.6555, 0.4725], ["O", 0.7084, 0.4067, 0.3135], ["O", 0.1954, 0.5464, 0.6766], ["O", 0.6496, 0.4542, 0.0168], ["O", 0.5778, 0.932, 0.3259], ["Tb", 0.8667, 0.7555, 0.7991], ["O", 0.349, 0.998, 0.8326], ["Tb", 0.365, 0.8902, 0.6619], ["Tb", 0.7002, 0.7991, 0.2258], ["O", 0.9474, 0.6073, 0.6986], ["O", 0.7897, 0.8915, 0.4554], ["O", 0.0912, 0.5433, 0.9363], ["Tb", 0.5684, 0.5312, 0.3355], ["O", 0.6888, 0.1582, 0.8272], ["O", 0.7436, 0.6684, 0.0792], ["Tb", 0.2766, 0.6052, 0.8599], ["O", 0.6515, 0.3286, 0.6643], ["O", 0.6147, 0.1852, 0.4166], ["O", 0.1976, 0.3566, 0.8424], ["O", 0.498, 0.8039, 0.7895], ["O", 0.0079, 0.8523, 0.7133], ["Si", 0.3047, 0.0568, 0.3978], ["Tb", 0.0946, 0.8415, 0.3106], ["Tb", 0.9902, 0.2141, 0.2413], ["Tb", 0.4223, 0.8047, 0.383], ["O", 0.4425, 0.582, 0.7425], ["O", 0.3357, 0.7325, 0.9959], ["O", 0.2324, 0.7726, 0.7633], ["O", 0.0248, 0.2475, 0.0114], ["O", 0.9095, 0.4808, 0.1609], ["O", 0.1176, 0.1124, 0.8422], ["O", 0.9744, 0.7986, 0.943], ["O", 0.3489, 0.4854, 0.9939], ["O", 0.8073, 0.572, 0.8894], ["Tb", 0.7625, 0.3168, 0.4731], ["Si", 0.9212, 0.2179, 0.6624], ["Si", 0.1796, 0.1187, 0.596], ["Tb", 0.9287, 0.9507, 0.5781], ["O", 0.9645, 0.7711, 0.1854], ["O", 0.0577, 0.6282, 0.3598], ["O", 0.3744, 0.171, 0.3353], ["O", 0.9131, 0.3554, 0.6323], ["O", 0.443, 0.4042, 0.4597], ["O", 0.4477, 0.438, 0.204], ["Tb", 0.9519, 0.6327, 0.048], ["Si", 0.0006, 0.1628, 0.9021], ["O", 0.8311, 0.1903, 0.1503], ["O", 0.923, 0.3339, 0.3746], ["Si", 0.6003, 0.2268, 0.7517], ["Tb", 0.8819, 0.5346, 0.3413], ["Tb", 0.4611, 0.23, 0.5288], ["Tb", 0.3072, 0.3624, 0.309], ["O", 0.1986, 0.9934, 0.6491], ["O", 0.6138, 0.9464, 0.9368], ["O", 0.9383, 0.237, 0.8005], ["O", 0.6682, 0.6556, 0.7111]]}, "run_times": ["r²SCAN and HSE06 on the channel's crystal in our DFT code (4 atoms): 11 s on 16 vCPUs (Intel Xeon).", "melt, quench and vibrations of the glass with PET-MAD, 6 runs (104 atoms): 1,886 to 2,023 s each on 4 vCPUs (AMD EPYC).", "r²SCAN relaxation of the glass in our DFT code, 6 runs (104 atoms): 145 to 637 s each on 16 vCPUs (AMD EPYC, Intel Xeon).", "levels of the glass in our DFT code, once with HSE06 and twice with dielectric-dependent PBE0, 6 runs (104 atoms): 287 to 531 s each on 16 vCPUs (Intel Xeon).", "melt and quench of the insulator on the channel with PET-MAD, 10 runs (281 atoms): 754 to 1,422 s each on 16 vCPUs (AMD EPYC, Intel Xeon).", "r²SCAN relaxation of the stack in our DFT code, 10 runs (371 atoms): 387 to 1,198 s each on 16 vCPUs (Intel Xeon)."]}